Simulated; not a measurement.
{"formula": "Y4Zn", "space_group": "C2/m", "property": "plasma frequency and Fermi velocity", "method": {"name": "r²SCAN", "program": "The DFT code and BoltzTraP2 26.3.1", "known_error": "In our tests on 28 metals, its plasma frequencies missed the measured ones by 13% in the median and were mostly too high, most of all in the magnets Fe and FeSn, at 1.7 and 2.6 times the measured."}, "notes": ["BoltzTraP2 interpolated the bands from 518 irreducible k-points. The sums over the Fermi surface are at 300 K, without spin–orbit coupling. The plasma frequency is Drude's, unscreened. All electrons are taken to have one mean free path λ, which isn't calculated. Correlations that make electrons heavier are left out.", "These are the figures of the magnetic order that is given, and can change much with that order.", "The remaining notes are on the crystal's structure and ground state.", "The crystal's structure is within 0.1 Å of space group I4/m."], "caution": "The crystal's structure or ground state is in some doubt; see the notes after the results.", "structure": {"cell": {"a": 12.68, "b": 3.616, "c": 8.963, "beta": 134.67}, "sites": [["Y", "4i", 0.0782, 0, 0.3429], ["Y", "4i", 0.2623, 0, 0.1857], ["Zn", "2b", 0, 0.5, 0]], "relaxed_in": "r²SCAN", "starting_structure": "a calculated one from the Alexandria database"}, "values": {"plasma_frequency_eV": 1.99, "rms_fermi_velocity_1e5_m_per_s": 2.34, "resistivity_times_mean_free_path_1e-16_ohm_m2": 31.9, "lowest_plasma_frequency_eV": 1.27, "highest_plasma_frequency_eV": 2.63, "resistivity_times_mean_free_path_along_best_axis_1e-16_ohm_m2": 19.8, "resistivity_times_mean_free_path_along_worst_axis_1e-16_ohm_m2": 70.0}, "ground_state": {"method": "r²SCAN", "program": "dft", "energy_above_hull_meV_per_atom": 26, "magnetic_order": "antiferromagnetic"}, "notes_on_the_results": {"notes": ["The plasma frequency is 2.63 eV along b, 1.83 at 13° from a and 1.27 at 13° from the normal to the ab plane, with a root mean square of 1.99. On their own k-mesh, these sums have 0.81 states per eV and atom at the Fermi level.", "The resistivity times λ is 19.8 × 10⁻¹⁶ Ω m² along b, 34.1 at 16° from a and 70.0 at 16° from the normal to the ab plane, with a harmonic mean of 31.9.", "The remaining notes are on the crystal's structure and ground state.", "The crystal's relaxation began in space group C2/m with 10 atoms in the primitive cell, and ended within 0.03 Å of a smaller cell in that group.", "DFT often gives a metal weak moments that the real one lacks, so this one's may not be real."]}, "run_times": {"this_property": ["r²SCAN single point with band energies, 5 runs (10 atoms, 300 k-points, spin-polarised): from 36 s (bands at 88 k-points) to 62 s (bands at 320 k-points) on 16 vCPUs (AMD EPYC), summing to 4.4 min.", "BoltzTraP2, band interpolation and Boltzmann transport, 3 runs (10 atoms, 16 bands): from 6 s (88 irreducible k-points) to 6 s (518 irreducible k-points) on 4 vCPUs (AMD EPYC), summing to 18 s.", "Together these used 72 vCPU-minutes."]}}